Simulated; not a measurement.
{"material": "amorphous SiO₂/largely crystalline HfO₂ with an oxide layer of 75% Sn and 25% La", "family": "dipole layers between amorphous silica and largely crystalline hafnia", "design": {"dopant": "Sn", "codopant": "La", "share": 25}, "added_cations_1e14_per_cm2": {"La": 1.81, "Sn": 5.44}, "method": "Learned potentials made this structure. NEP89 quenched the two films, and PET-MAD relaxed them, and then, with every mass set to 25 u, melted the middle of the stack at 5000 K, held it at 3200 K for 4.5 ps, cooled it to 1400 K in 9 ps and then to 100 K, and relaxed it. r²SCAN at 500 eV (PAW, Γ point, dipole correction) then relaxed it for up to 12 steps, towards 0.12 eV/Å. Atoms tagged 0 stayed where the potentials put them, and those tagged 2 moved as one body. The undoped stacks' and crystalline oxides' values were calculated beforehand in the DFT code, with the same PAW files. A threshold shift is the vacuum step of a blank, which is the same stack with a layer of HfO₂, less this stack's.", "check_against_measurements": "This method missed its check: for six elements, differences between mean shifts were 0.32 V off, where 0.25 was allowed and predicting no change gives 0.44. That supports a large change's direction, and not its size. The other quantities are unchecked. No measured shift was compared for Sn.", "limits": "There is no silicon channel, gate metal or fixed charge, and the layer was put at the interface by hand. The potentials have no explicit long-range electrostatics. PET-MAD's energies favour large dipoles more than r²SCAN's do, so it probably exaggerates differences between layers. The slab's free faces can set its gap. The melt's height is fixed by an assumed volume for each oxide, which the added thickness mostly repeats.", "note": "This is one small glass. Its step scatters from glass to glass by 0.6 to 1.2 V, depending on the layer, so only the mean of many is a prediction. A state's shares are as the DFT code divides it among the atoms, and another division would give other shares.", "zero_of_the_shifts": "The blank only adds HfO₂ to HfO₂, which should shift nothing, yet its vacuum step lies 0.26 ± 0.05 V from that of the stack with no layer, for an unknown cause. So the zero of these shifts is unsure by about that much, and those from the blank were mostly more negative than the measured ones. This layer's mean shift is negative from the blank and positive from the stack with no layer, so the calculation doesn't show which way it moves a threshold.", "threshold_shift_of_all_cells_V": {"mean": -0.218, "standard_error": 0.074, "cells": 124, "mean_from_the_stack_with_no_layer": 0.048}, "r2SCAN": {"vacuum_step_hafnia_less_silica_eV": -0.459, "slab_gap_eV": 2.219, "highest_filled_state_shares": {"O": 0.93, "Si": 0.0, "Hf": 0.07, "Sn": 0.0, "La": 0.0}, "lowest_empty_state_shares": {"O": 0.6, "Si": 0.02, "Hf": 0.06, "Sn": 0.3, "La": 0.02}, "threshold_shift_V": -1.37, "largest_force_left_eV_per_angstrom": 0.066, "dopants": {"La": {"effective_coordination_number": 5.27, "oxygen_bond_angstrom": 2.447, "share_of_its_oxygens_on_Si": 0.09, "share_of_its_oxygens_on_Hf": 0.82}, "Sn": {"effective_coordination_number": 5.63, "oxygen_bond_angstrom": 2.071, "share_of_its_oxygens_on_Si": 0.35, "share_of_its_oxygens_on_Hf": 0.62}}, "Si_O_Si_bridges": 43, "oxygens_on_one_Si": 10, "O_O_bonds": 0}, "structure_from_the_learned_potentials": {"cell_angstrom": [10.5, 10.5, 29.0], "elements": "O O Si O O Si O O O O Si Si O Si O O Si Si Si O Si O O O Si Si O O O O Si Si O O O O Si O O O O O Si O Si Si O Si O O O O Si O O O O O O O O Si O Si Si Si O O Si O O O O O Hf O O O O O O Hf Hf Hf Hf O Hf Hf O O O O O O O Hf O Hf O O O O O O Hf O Hf Hf O O Hf O Hf O O O O O Hf Hf Hf O O Hf O O O Hf O O O Hf Hf O O Hf O O O O Hf Hf O O Sn O O Sn O O La La O O O Sn O O O O Sn Sn O O Sn O O", "tags": "10011100110111100111001010010100011010000001010000110001011001111111010121122121211112211111222221211221122211222122111111112222111221221211222211111111111111111111111", "positions_angstrom": [[10.404, 4.984, 11.08], [4.109, 6.675, 7.21], [1.584, 4.051, 7.734], [6.535, 1.581, 11.143], [0.504, 2.234, 14.234], [1.527, 4.566, 10.946], [2.352, 7.379, 5.457], [8.678, 5.124, 7.35], [4.111, 1.974, 9.938], [10.226, 9.616, 9.287], [1.629, 8.667, 6.178], [8.906, 4.38, 10.814], [0.095, 10.043, 13.728], [1.302, 9.398, 9.111], [4.447, 2.112, 12.622], [1.655, 8.47, 7.804], [7.398, 9.168, 8.266], [3.046, 9.388, 11.348], [8.034, 1.733, 11.749], [1.787, 3.229, 11.816], [3.836, 0.393, 6.035], [2.869, 3.189, 7.266], [3.722, 8.16, 12.179], [0.127, 3.354, 7.569], [3.918, 6.535, 11.989], [7.943, 5.652, 5.986], [7.91, 9.407, 5.166], [9.361, 8.888, 11.705], [6.96, 10.434, 7.346], [1.811, 8.727, 10.507], [5.672, 6.67, 7.63], [6.789, 10.482, 5.726], [5.194, 10.15, 5.485], [1.954, 0.398, 9.078], [2.683, 0.019, 12.46], [5.534, 3.272, 6.392], [9.945, 8.63, 13.167], [0.074, 8.82, 5.69], [6.182, 8.06, 8.326], [6.534, 6.389, 6.299], [7.602, 4.289, 5.114], [2.514, 9.981, 5.783], [3.943, 3.288, 6.036], [4.074, 9.945, 10.189], [9.007, 8.393, 5.892], [5.113, 2.384, 11.16], [3.984, 0.674, 7.641], [2.973, 6.073, 6.204], [8.116, 2.613, 7.017], [3.692, 1.853, 5.281], [3.161, 8.638, 15.293], [1.776, 4.336, 9.353], [9.042, 3.619, 7.865], [3.614, 4.779, 5.382], [7.008, 1.477, 5.081], [5.141, 6.424, 10.922], [8.846, 6.849, 5.34], [2.576, 5.736, 11.504], [8.837, 3.511, 9.442], [8.65, 8.45, 7.491], [5.913, 5.393, 8.598], [3.568, 0.656, 9.188], [9.12, 0.938, 10.832], [9.142, 9.88, 10.436], [5.466, 6.224, 14.716], [6.086, 5.294, 10.238], [7.67, 5.456, 10.682], [5.498, 3.918, 10.836], [7.038, 2.917, 5.851], [7.711, 9.531, 9.785], [1.665, 5.462, 6.955], [4.532, 6.11, 16.106], [0.396, 5.979, 23.912], [3.62, 0.577, 17.643], [2.947, 3.971, 19.792], [8.036, 7.72, 21.904], [5.315, 0.725, 22.099], [9.607, 3.822, 17.346], [8.08, 2.469, 23.858], [4.079, 3.79, 17.951], [0.39, 2.479, 23.918], [4.902, 9.924, 18.614], [2.884, 7.643, 19.738], [3.599, 2.266, 16.638], [4.992, 5.651, 18.101], [0.388, 9.482, 23.919], [6.788, 4.22, 23.485], [7.926, 7.814, 19.754], [9.245, 9.514, 20.137], [2.804, 3.346, 14.898], [8.855, 8.105, 14.299], [6.657, 4.443, 17.481], [8.036, 4.218, 21.9], [8.08, 9.466, 23.864], [5.315, 4.225, 22.095], [1.538, 7.73, 23.49], [0.065, 0.727, 22.102], [0.068, 2.267, 18.551], [2.786, 7.736, 21.903], [4.032, 2.537, 20.337], [9.052, 2.344, 20.141], [8.036, 0.717, 21.906], [5.315, 7.728, 22.097], [5.365, 1.603, 15.753], [7.025, 1.089, 16.795], [0.063, 7.73, 22.103], [4.2, 2.476, 22.385], [6.786, 7.721, 23.488], [6.255, 1.185, 18.675], [6.613, 9.406, 19.806], [1.536, 0.73, 23.493], [8.085, 5.964, 23.859], [9.451, 2.474, 22.387], [0.571, 7.493, 13.42], [5.639, 2.473, 23.912], [2.831, 9.481, 23.863], [1.213, 8.264, 18.988], [1.069, 3.503, 19.654], [0.912, 3.741, 15.592], [10.419, 9.547, 18.205], [9.365, 1.09, 14.676], [6.074, 7.778, 14.81], [2.704, 6.013, 18.214], [7.856, 0.58, 19.841], [2.787, 4.228, 21.899], [2.836, 5.98, 23.854], [2.834, 2.483, 23.861], [9.453, 5.974, 22.386], [3.884, 9.328, 20.232], [0.84, 0.551, 18.976], [4.042, 5.83, 20.177], [9.449, 9.477, 22.39], [6.785, 0.72, 23.49], [6.572, 6.473, 19.107], [5.643, 5.974, 23.909], [4.203, 5.977, 22.381], [9.17, 6.232, 20.2], [0.065, 4.225, 22.101], [9.709, 4.728, 14.764], [7.961, 10.288, 15.496], [1.541, 4.228, 23.488], [4.199, 9.477, 22.388], [5.638, 9.473, 23.916], [2.786, 0.734, 21.906], [7.618, 8.356, 16.067], [0.767, 8.165, 16.316], [8.509, 3.276, 11.942], [1.518, 9.808, 15.204], [1.571, 2.631, 17.098], [8.545, 6.494, 16.307], [8.123, 4.447, 19.424], [4.929, 10.103, 14.501], [8.789, 0.838, 18.046], [6.61, 5.111, 14.703], [8.095, 0.995, 13.173], [2.677, 7.11, 16.554], [4.154, 7.976, 18.063], [1.476, 5.73, 15.623], [0.105, 0.199, 16.3], [4.443, 6.077, 13.464], [2.513, 2.071, 13.246], [8.041, 4.468, 15.981], [2.869, 0.797, 14.924], [8.566, 8.523, 17.872], [10.233, 6.671, 15.1], [8.146, 2.42, 15.647], [6.047, 9.633, 16.828]]}, "structure_after_r2SCAN": {"cell_angstrom": [10.5, 10.5, 29.0], "elements": "O O Si O O Si O O O O Si Si O Si O O Si Si Si O Si O O O Si Si O O O O Si Si O O O O Si O O O O O Si O Si Si O Si O O O O Si O O O O O O O O Si O Si Si Si O O Si O O O O O Hf O O O O O O Hf Hf Hf Hf O Hf Hf O O O O O O O Hf O Hf O O O O O O Hf O Hf Hf O O Hf O Hf O O O O O Hf Hf Hf O O Hf O O O Hf O O O Hf Hf O O Hf O O O O Hf Hf O O Sn O O Sn O O La La O O O Sn O O O O Sn Sn O O Sn O O", "tags": "10011100110111100111001010010100011010000001010000110001011001111111010121122121211112211111222221211221122211222122111111112222111221221211222211111111111111111111111", "positions_angstrom": [[10.362, 4.997, 11.044], [4.109, 6.675, 7.21], [1.584, 4.051, 7.734], [6.516, 1.629, 11.015], [0.428, 2.18, 14.094], [1.48, 4.589, 10.907], [2.352, 7.379, 5.457], [8.678, 5.124, 7.35], [4.077, 2.001, 9.893], [10.201, 9.672, 9.2], [1.629, 8.667, 6.178], [8.866, 4.392, 10.806], [0.066, 9.969, 13.633], [1.272, 9.422, 9.075], [4.414, 2.07, 12.547], [1.655, 8.47, 7.804], [7.398, 9.168, 8.266], [2.993, 9.395, 11.287], [8.004, 1.741, 11.65], [1.747, 3.249, 11.761], [3.836, 0.393, 6.035], [2.869, 3.189, 7.266], [3.67, 8.183, 12.138], [0.127, 3.354, 7.569], [3.854, 6.558, 11.908], [7.943, 5.652, 5.986], [7.91, 9.407, 5.166], [9.36, 8.896, 11.591], [6.96, 10.434, 7.346], [1.763, 8.726, 10.458], [5.672, 6.67, 7.63], [6.789, 10.482, 5.726], [5.194, 10.15, 5.485], [1.934, 0.418, 9.06], [2.591, 0.049, 12.342], [5.534, 3.272, 6.392], [9.917, 8.572, 13.044], [0.074, 8.82, 5.69], [6.182, 8.06, 8.326], [6.534, 6.389, 6.299], [7.602, 4.289, 5.114], [2.514, 9.981, 5.783], [3.943, 3.288, 6.036], [4.047, 9.944, 10.15], [9.007, 8.393, 5.892], [5.086, 2.407, 11.108], [3.984, 0.674, 7.641], [2.973, 6.073, 6.204], [8.116, 2.613, 7.017], [3.692, 1.853, 5.281], [3.058, 8.593, 15.138], [1.764, 4.348, 9.331], [9.042, 3.619, 7.865], [3.614, 4.779, 5.382], [7.008, 1.477, 5.081], [5.095, 6.469, 10.86], [8.846, 6.849, 5.34], [2.513, 5.777, 11.423], [8.793, 3.526, 9.433], [8.65, 8.45, 7.491], [5.913, 5.393, 8.598], [3.546, 0.669, 9.173], [9.123, 0.987, 10.734], [9.136, 9.923, 10.367], [5.398, 6.167, 14.578], [6.053, 5.315, 10.236], [7.629, 5.468, 10.697], [5.436, 3.957, 10.84], [7.038, 2.917, 5.851], [7.685, 9.562, 9.775], [1.665, 5.462, 6.955], [4.462, 6.07, 15.956], [0.212, 5.95, 23.722], [3.48, 0.484, 17.422], [2.786, 3.949, 19.617], [7.852, 7.692, 21.713], [5.132, 0.696, 21.908], [9.534, 3.776, 17.125], [7.897, 2.44, 23.668], [3.961, 3.744, 17.777], [0.207, 2.451, 23.727], [4.768, 9.874, 18.437], [2.745, 7.604, 19.568], [3.506, 2.214, 16.485], [4.876, 5.588, 17.934], [0.205, 9.453, 23.728], [6.605, 4.191, 23.295], [7.759, 7.773, 19.585], [9.084, 9.482, 19.952], [2.741, 3.309, 14.758], [8.792, 8.052, 14.14], [6.56, 4.387, 17.293], [7.853, 4.189, 21.71], [7.897, 9.437, 23.674], [5.132, 4.196, 21.905], [1.354, 7.702, 23.299], [-0.118, 0.698, 21.911], [-0.045, 2.22, 18.362], [2.602, 7.708, 21.712], [3.866, 2.51, 20.135], [8.909, 2.307, 19.95], [7.852, 0.688, 21.715], [5.132, 7.699, 21.907], [5.265, 1.554, 15.586], [6.92, 1.04, 16.625], [-0.12, 7.701, 21.912], [4.017, 2.447, 22.194], [6.603, 7.692, 23.298], [6.11, 1.14, 18.481], [6.464, 9.37, 19.623], [1.352, 0.701, 23.302], [7.902, 5.936, 23.668], [9.268, 2.446, 22.197], [0.503, 7.398, 13.264], [5.456, 2.444, 23.722], [2.648, 9.453, 23.673], [1.062, 8.203, 18.844], [0.906, 3.488, 19.456], [0.828, 3.705, 15.43], [10.283, 9.504, 18.093], [9.292, 1.03, 14.538], [6.006, 7.717, 14.657], [2.567, 5.959, 18.03], [7.701, 0.551, 19.665], [2.603, 4.199, 21.709], [2.653, 5.951, 23.663], [2.65, 2.454, 23.671], [9.27, 5.945, 22.196], [3.73, 9.289, 20.034], [0.707, 0.511, 18.841], [3.905, 5.796, 19.987], [9.266, 9.448, 22.2], [6.601, 0.691, 23.3], [6.434, 6.431, 18.922], [5.459, 5.945, 23.719], [4.02, 5.948, 22.191], [9.007, 6.202, 20.018], [-0.118, 4.196, 21.911], [9.632, 4.686, 14.571], [7.878, 10.228, 15.331], [1.357, 4.199, 23.297], [4.015, 9.448, 22.198], [5.455, 9.444, 23.726], [2.603, 0.705, 21.716], [7.544, 8.302, 15.893], [0.673, 8.107, 16.17], [8.474, 3.273, 11.921], [1.438, 9.786, 15.142], [1.47, 2.569, 16.922], [8.465, 6.438, 16.129], [8.002, 4.401, 19.251], [4.835, 10.028, 14.372], [8.651, 0.8, 17.875], [6.533, 5.049, 14.522], [8.04, 0.919, 13.024], [2.589, 7.065, 16.392], [4.011, 7.939, 17.872], [1.412, 5.684, 15.451], [0.002, 0.164, 16.19], [4.348, 6.035, 13.357], [2.464, 2.036, 13.137], [7.96, 4.413, 15.8], [2.775, 0.758, 14.801], [8.441, 8.46, 17.701], [10.158, 6.614, 14.946], [8.057, 2.362, 15.466], [5.954, 9.583, 16.651]]}, "run_times": ["melt and quench of 2 cells with the learned potential PET-MAD, 64 runs (167 atoms): 2,199 to 6,487 s each on 4 vCPUs (AMD EPYC, Intel Xeon).", "r²SCAN relaxation, 127 runs (167 atoms): 126 to 1,233 s each on 16 vCPUs (AMD EPYC, Intel Xeon).", "HSE06 single point, 4 runs (167 atoms): 661 to 1,401 s each on 16 vCPUs (AMD EPYC, Intel Xeon)."]}